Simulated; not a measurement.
{"series": "decomposition of an adsorbed fragment, as the top layers change (reaction: GeH₂* → GeH* + H*; crystal: Si; face: (001)-2×1; cover of the other sites: none; site: neighbouring atoms of two dimers in one row, bridged)", "what_changes": "the top layers", "about": "These values are gathered from the members' own records, and the series may have further members that aren't given here. A pair of members is compared in the methods that have both. The methods disagree on it if two put it in opposite orders, each by more than any stated margin, and it's otherwise too close to tell if one is within that margin. Signs are counted likewise. A percentage is null where the mean size is within the margin. Agreement between methods doesn't show that they're right.", "quantities": [{"quantity": "the barrier from the lowest earlier minimum on the surface to the saddle, in eV", "methods_and_checks": ["Plane-wave PAW DFT on slabs in the DFT code, with no zero-point terms. A learned potential proposed the structures, r²SCAN+rVV10 converged them, and any other method is a single point on those. This sort of step missed our check against measurements. Against a barrier that we estimated from the measured lifetime of SiH₃ on Si(001) and an assumed prefactor, with zero-point terms added and the lowest of our mechanisms, r²SCAN+rVV10 was 0.34 eV too low (36% of its size). On the same structures the error was 0.34 eV (37%) in HSE06-D3(BJ), 0.53 eV (56%) in rev-vdW-DF2, 0.40 eV (43%) in RPBE. RPBE has no dispersion term, so can put a state that dispersion binds, as it does a large adsorbed molecule, far too high. The methods' agreement is therefore also counted without it."], "members": [{"member": "the crystal's own, bridging neighbouring atoms of two dimers in one row (Si and Si)", "note": "Its own record lists a doubt.", "r²SCAN+rVV10": 0.81, "HSE06-D3(BJ)": 0.93, "rev-vdW-DF2": 0.51, "RPBE": 0.57}, {"member": "with its top layer of Ge, bridging neighbouring atoms of two dimers in one row (Ge and Ge)", "note": "Its own record lists a doubt.", "r²SCAN+rVV10": 1.02, "HSE06-D3(BJ)": 1.17, "rev-vdW-DF2": 0.95, "RPBE": 1.02}], "agreement": {"margin": 0.03, "all methods but RPBE": {"on_each_member's_sign": {"agree": 2, "disagree": 0}, "on_each_pair's_order": {"agree": 1, "disagree": 0}}, "all methods": {"on_each_member's_sign": {"agree": 2, "disagree": 0}, "on_each_pair's_order": {"agree": 1, "disagree": 0}}, "HSE06-D3(BJ) against r²SCAN+rVV10": {"on_each_member's_sign": {"agree": 2, "disagree": 0}, "on_each_pair's_order": {"agree": 1, "disagree": 0}, "mean_difference": 0.135, "mean_absolute_difference_as_percent_of_the_mean_size": 14.8, "mean_absolute_difference_in_changes_between_members_as_percent_of_their_mean_size": 14.3}, "rev-vdW-DF2 against r²SCAN+rVV10": {"on_each_member's_sign": {"agree": 2, "disagree": 0}, "on_each_pair's_order": {"agree": 1, "disagree": 0}, "mean_difference": -0.185, "mean_absolute_difference_as_percent_of_the_mean_size": 20.2, "mean_absolute_difference_in_changes_between_members_as_percent_of_their_mean_size": 109.5}, "RPBE against r²SCAN+rVV10": {"on_each_member's_sign": {"agree": 2, "disagree": 0}, "on_each_pair's_order": {"agree": 1, "disagree": 0}, "mean_difference": -0.12, "mean_absolute_difference_as_percent_of_the_mean_size": 13.1, "mean_absolute_difference_in_changes_between_members_as_percent_of_their_mean_size": 114.3}}}, {"quantity": "the largest rise on the whole way from the reactants to the products, any desorption included, in eV", "methods_and_checks": ["Plane-wave PAW DFT on slabs in the DFT code, with no zero-point terms. A learned potential proposed the structures, r²SCAN+rVV10 converged them, and any other method is a single point on those. This sort of step missed our check against measurements. Against a barrier that we estimated from the measured lifetime of SiH₃ on Si(001) and an assumed prefactor, with zero-point terms added and the lowest of our mechanisms, r²SCAN+rVV10 was 0.34 eV too low (36% of its size). On the same structures the error was 0.34 eV (37%) in HSE06-D3(BJ), 0.53 eV (56%) in rev-vdW-DF2, 0.40 eV (43%) in RPBE. RPBE has no dispersion term, so can put a state that dispersion binds, as it does a large adsorbed molecule, far too high. The methods' agreement is therefore also counted without it."], "members": [{"member": "the crystal's own, bridging neighbouring atoms of two dimers in one row (Si and Si)", "note": "Its own record lists a doubt.", "r²SCAN+rVV10": 0.81, "HSE06-D3(BJ)": 0.93, "rev-vdW-DF2": 0.51, "RPBE": 0.57}, {"member": "with its top layer of Ge, bridging neighbouring atoms of two dimers in one row (Ge and Ge)", "note": "Its own record lists a doubt.", "r²SCAN+rVV10": 1.02, "HSE06-D3(BJ)": 1.17, "rev-vdW-DF2": 0.95, "RPBE": 1.02}], "agreement": {"margin": 0.03, "all methods but RPBE": {"on_each_member's_sign": {"agree": 2, "disagree": 0}, "on_each_pair's_order": {"agree": 1, "disagree": 0}}, "all methods": {"on_each_member's_sign": {"agree": 2, "disagree": 0}, "on_each_pair's_order": {"agree": 1, "disagree": 0}}, "HSE06-D3(BJ) against r²SCAN+rVV10": {"on_each_member's_sign": {"agree": 2, "disagree": 0}, "on_each_pair's_order": {"agree": 1, "disagree": 0}, "mean_difference": 0.135, "mean_absolute_difference_as_percent_of_the_mean_size": 14.8, "mean_absolute_difference_in_changes_between_members_as_percent_of_their_mean_size": 14.3}, "rev-vdW-DF2 against r²SCAN+rVV10": {"on_each_member's_sign": {"agree": 2, "disagree": 0}, "on_each_pair's_order": {"agree": 1, "disagree": 0}, "mean_difference": -0.185, "mean_absolute_difference_as_percent_of_the_mean_size": 20.2, "mean_absolute_difference_in_changes_between_members_as_percent_of_their_mean_size": 109.5}, "RPBE against r²SCAN+rVV10": {"on_each_member's_sign": {"agree": 2, "disagree": 0}, "on_each_pair's_order": {"agree": 1, "disagree": 0}, "mean_difference": -0.12, "mean_absolute_difference_as_percent_of_the_mean_size": 13.1, "mean_absolute_difference_in_changes_between_members_as_percent_of_their_mean_size": 114.3}}}, {"quantity": "the reaction energy, in eV", "methods_and_checks": ["Plane-wave PAW DFT on slabs in the DFT code, with no zero-point terms. A learned potential proposed the structures, r²SCAN+rVV10 converged them, and any other method is a single point on those. This sort of step missed our check against measurements. Against a barrier that we estimated from the measured lifetime of SiH₃ on Si(001) and an assumed prefactor, with zero-point terms added and the lowest of our mechanisms, r²SCAN+rVV10 was 0.34 eV too low (36% of its size). On the same structures the error was 0.34 eV (37%) in HSE06-D3(BJ), 0.53 eV (56%) in rev-vdW-DF2, 0.40 eV (43%) in RPBE. RPBE has no dispersion term, so can put a state that dispersion binds, as it does a large adsorbed molecule, far too high. The methods' agreement is therefore also counted without it."], "members": [{"member": "the crystal's own, bridging neighbouring atoms of two dimers in one row (Si and Si)", "note": "Its own record lists a doubt.", "r²SCAN+rVV10": -0.74, "HSE06-D3(BJ)": -0.71, "rev-vdW-DF2": -0.94, "RPBE": -0.81}, {"member": "with its top layer of Ge, bridging neighbouring atoms of two dimers in one row (Ge and Ge)", "note": "Its own record lists a doubt.", "r²SCAN+rVV10": -0.61, "HSE06-D3(BJ)": -0.57, "rev-vdW-DF2": -0.58, "RPBE": -0.46}], "agreement": {"margin": 0.03, "all methods but RPBE": {"on_each_member's_sign": {"agree": 2, "disagree": 0}, "on_each_pair's_order": {"agree": 1, "disagree": 0}}, "all methods": {"on_each_member's_sign": {"agree": 2, "disagree": 0}, "on_each_pair's_order": {"agree": 1, "disagree": 0}}, "HSE06-D3(BJ) against r²SCAN+rVV10": {"on_each_member's_sign": {"agree": 2, "disagree": 0}, "on_each_pair's_order": {"agree": 1, "disagree": 0}, "mean_difference": 0.035, "mean_absolute_difference_as_percent_of_the_mean_size": 5.2, "mean_absolute_difference_in_changes_between_members_as_percent_of_their_mean_size": 7.7}, "rev-vdW-DF2 against r²SCAN+rVV10": {"on_each_member's_sign": {"agree": 2, "disagree": 0}, "on_each_pair's_order": {"agree": 1, "disagree": 0}, "mean_difference": -0.085, "mean_absolute_difference_as_percent_of_the_mean_size": 17.0, "mean_absolute_difference_in_changes_between_members_as_percent_of_their_mean_size": 176.9}, "RPBE against r²SCAN+rVV10": {"on_each_member's_sign": {"agree": 2, "disagree": 0}, "on_each_pair's_order": {"agree": 1, "disagree": 0}, "mean_difference": 0.04, "mean_absolute_difference_as_percent_of_the_mean_size": 16.3, "mean_absolute_difference_in_changes_between_members_as_percent_of_their_mean_size": 169.2}}}]}